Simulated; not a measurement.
{"material": "amorphous SiO₂/largely crystalline HfO₂ with an oxide layer of 50% Be and 50% La, at 3.6×10¹⁴ cations/cm²", "family": "thinner and thicker dipole layers between amorphous silica and largely crystalline hafnia", "design": {"dopant": "La", "codopant": "Be", "share": 50, "cations": 4}, "added_cations_1e14_per_cm2": {"Be": 1.81, "La": 1.81}, "method": "Learned potentials made this structure. NEP89 quenched the two films, and PET-MAD relaxed them, and then, with every mass set to 25 u, melted the middle of the stack at 5000 K, held it at 3200 K for 4.5 ps, cooled it to 1400 K in 9 ps and then to 100 K, and relaxed it. r²SCAN at 500 eV (PAW, Γ point, dipole correction) then relaxed it for up to 12 steps, towards 0.12 eV/Å. Atoms tagged 0 stayed where the potentials put them, and those tagged 2 moved as one body. The undoped stacks' and crystalline oxides' values were calculated beforehand in the DFT code, with the same PAW files. A threshold shift is the vacuum step of a blank, which is the same stack with a layer of HfO₂, less this stack's. The blank's layer has as many cations as this one. What HSE06 adds to the blank is taken from a blank with eight. No cell was tested for whether bonds still join the silica to the hafnia.", "check_against_measurements": "At this dose the method failed its check. With La, Al and Y, mean shifts from the blank were 0.165 V off, where predicting no shift gives 0.166, though the three came out in the measured order. From the stack with no layer, which wasn't the check's zero, they were 0.05 V off. The measured values were interpolated or scaled from other doses, and the other elements and quantities are unchecked at this one. No measured shift was compared for Be. Measured with La alone, in other stacks: −55 mV for each 10¹⁴/cm² (Suarez-Segovia et al., IEEE Electron Device Letters), and −0.35 V from a cap of unknown dose (Sato et al., VLSI Symposium 2008).", "limits": "There is no silicon channel, gate metal or fixed charge, and the layer was put at the interface by hand. The potentials have no explicit long-range electrostatics. PET-MAD's energies favour large dipoles more than r²SCAN's do, so it probably exaggerates differences between layers. The slab's free faces can set its gap. The melt's height is fixed by an assumed volume for each oxide, which the added thickness mostly repeats.", "note": "This is one small glass. Its step scatters from glass to glass by 0.6 to 1.2 V, depending on the layer, so only the mean of many is a prediction. A state's shares are as the DFT code divides it among the atoms, and another division would give other shares.", "zero_of_the_shifts": "The blank only adds HfO₂ to HfO₂, which should shift nothing, yet its vacuum step lies 0.21 ± 0.05 V from that of the stack with no layer, for an unknown cause. So the zero of these shifts is unsure by about that much, and those from the blank were mostly more negative than the measured ones.", "threshold_shift_of_all_cells_V": {"mean": -0.301, "standard_error": 0.077, "cells": 127, "mean_from_the_stack_with_no_layer": -0.089}, "r2SCAN": {"vacuum_step_hafnia_less_silica_eV": -1.001, "slab_gap_eV": 4.191, "highest_filled_state_shares": {"O": 0.93, "Si": 0.0, "Hf": 0.05, "Be": 0.0, "La": 0.0}, "lowest_empty_state_shares": {"O": 0.43, "Si": 0.0, "Hf": 0.57, "Be": 0.0, "La": 0.0}, "threshold_shift_V": 0.078, "largest_force_left_eV_per_angstrom": 0.07, "dopants": {"Be": {"effective_coordination_number": 3.46, "oxygen_bond_angstrom": 1.573, "share_of_its_oxygens_on_Si": 0.43, "share_of_its_oxygens_on_Hf": 0.71}, "La": {"effective_coordination_number": 5.74, "oxygen_bond_angstrom": 2.404, "share_of_its_oxygens_on_Si": 0.5, "share_of_its_oxygens_on_Hf": 0.75}}, "Si_O_Si_bridges": 42, "oxygens_on_one_Si": 12, "O_O_bonds": 0}, "structure_from_the_learned_potentials": {"cell_angstrom": [10.5, 10.5, 28.0], "elements": "O O Si Si Si O O O Si O O Si O O Si O Si O Si Si O O O O O Si O Si O O O O Si O Si Si O O Si O O O O Si O O O O O O Si O O Si O O O O O O Si O Si O Si Si O O O Si Si O O O O O O O Hf O O Hf O Hf O Hf Hf O Hf O Hf Hf O O Hf O O O Hf O O O O O O Hf O O Hf O O Hf O O Hf O Hf O Hf O Hf Hf Hf O Hf O Hf O O O Hf O O O O O O O O O Hf O O Hf O O Be La La Be O O O", "tags": "111000111001100110111010000111100000001000100111101011110011111010111000221111211121221112211211222122211221112111112111122122111212121122111112111111111", "positions_angstrom": [[5.942, 8.782, 10.31], [9.759, 0.899, 10.605], [1.296, 6.007, 11.46], [5.177, 0.056, 7.02], [10.236, 8.836, 7.406], [8.065, 0.122, 8.719], [0.509, 4.315, 14.463], [2.21, 9.525, 10.023], [6.739, 0.373, 12.842], [1.141, 4.42, 7.799], [4.697, 5.555, 5.839], [1.235, 3.737, 13.091], [0.465, 8.91, 11.838], [2.021, 5.082, 5.434], [1.091, 3.98, 6.233], [2.353, 7.231, 11.487], [4.376, 8.751, 13.229], [6.965, 6.523, 6.982], [9.153, 10.115, 9.818], [4.809, 4.579, 9.636], [1.056, 5.926, 9.828], [5.476, 10.496, 8.583], [7.932, 7.019, 9.301], [4.266, 1.364, 6.621], [8.49, 2.088, 6.99], [3.159, 6.142, 5.965], [2.283, 10.496, 5.649], [5.561, 10.382, 10.167], [2.137, 4.767, 12.193], [1.785, 1.63, 10.663], [5.185, 5.92, 10.492], [9.384, 10.019, 6.61], [2.674, 8.983, 6.163], [4.204, 9.258, 6.74], [2.622, 1.268, 6.633], [8.585, 3.684, 6.646], [8.774, 4.814, 7.827], [2.877, 6.382, 7.552], [2.6, 0.577, 9.74], [6.706, 0.15, 6.413], [2.934, 7.616, 5.281], [1.292, 8.655, 6.994], [10.187, 1.84, 15.374], [8.154, 0.487, 7.141], [1.854, 2.555, 6.054], [8.436, 9.092, 10.851], [3.208, 4.612, 9.378], [5.614, 9.713, 12.994], [5.177, 3.294, 10.477], [9.471, 7.399, 7.213], [5.466, 7.582, 15.474], [7.084, 4.106, 6.055], [7.149, 6.969, 11.804], [0.397, 1.636, 11.508], [6.536, 0.702, 11.202], [4.711, 7.282, 12.704], [10.009, 3.853, 5.8], [5.543, 4.683, 8.203], [3.055, 9.411, 12.575], [0.008, 6.118, 12.439], [7.343, 7.928, 10.511], [5.73, 4.923, 12.924], [2.016, 8.792, 11.464], [2.164, 1.002, 8.193], [5.7, 6.228, 11.988], [2.068, 5.464, 8.615], [0.137, 3.162, 12.0], [4.088, 0.596, 10.468], [6.231, 1.627, 13.688], [8.352, 6.4, 7.845], [6.032, 5.204, 6.729], [10.206, 9.215, 8.986], [9.335, 3.32, 21.074], [1.829, 10.18, 20.456], [7.4, 3.121, 16.558], [3.728, 1.07, 15.687], [1.104, 9.845, 14.742], [6.846, 8.323, 15.088], [3.272, 8.58, 20.904], [9.902, 3.554, 17.122], [7.584, 4.648, 19.002], [10.049, 9.716, 13.342], [9.914, 8.664, 22.719], [5.844, 3.749, 19.614], [1.86, 1.585, 22.38], [3.041, 1.544, 20.718], [5.476, 2.302, 16.235], [5.024, 5.733, 19.763], [8.739, 1.707, 16.777], [4.089, 3.362, 20.87], [8.646, 1.401, 20.87], [0.487, 0.066, 18.842], [2.05, 7.725, 16.718], [6.77, 4.736, 21.615], [5.843, 0.019, 19.866], [5.376, 6.034, 15.4], [9.726, 7.014, 20.833], [7.172, 7.727, 22.646], [5.897, 6.6, 21.694], [4.397, 0.66, 18.709], [9.84, 10.155, 20.579], [1.465, 3.536, 20.581], [1.941, 8.632, 22.534], [5.302, 8.043, 17.068], [9.37, 1.398, 18.798], [0.586, 6.906, 22.294], [1.683, 6.796, 20.596], [1.683, 2.936, 16.526], [7.487, 9.17, 16.752], [2.426, 5.083, 18.731], [1.852, 5.011, 22.604], [1.775, 1.302, 15.189], [4.901, 3.541, 14.878], [8.212, 10.427, 13.273], [9.893, 6.084, 14.44], [10.358, 6.43, 16.513], [8.68, 5.224, 20.835], [9.772, 8.097, 14.576], [1.105, 3.597, 18.421], [7.699, 7.061, 17.524], [1.334, 6.864, 18.447], [2.983, 5.157, 20.895], [0.472, 3.368, 22.275], [8.354, 5.316, 15.227], [8.342, 8.523, 21.24], [9.856, 1.403, 22.562], [6.089, 7.22, 18.755], [10.238, 5.275, 18.919], [6.761, 1.947, 20.094], [7.339, 10.317, 21.238], [8.659, 5.225, 17.25], [9.876, 5.194, 22.615], [6.832, 0.586, 16.612], [5.356, 8.372, 20.457], [7.424, 6.931, 20.267], [3.02, 8.138, 19.018], [3.902, 6.747, 21.956], [4.268, 0.004, 21.142], [9.254, 10.018, 16.667], [0.17, 8.566, 18.425], [0.373, 8.678, 16.253], [5.058, 3.249, 17.93], [6.966, 9.228, 18.742], [0.648, 10.253, 22.168], [1.36, 0.01, 17.044], [2.282, 2.628, 13.653], [0.284, 3.304, 15.788], [3.562, 9.657, 17.107], [4.571, 2.732, 12.544], [5.471, 4.877, 14.467], [1.737, 1.716, 19.073], [0.566, 0.874, 12.904], [4.223, 8.496, 14.844]]}, "structure_after_r2SCAN": {"cell_angstrom": [10.5, 10.5, 28.0], "elements": "O O Si Si Si O O O Si O O Si O O Si O Si O Si Si O O O O O Si O Si O O O O Si O Si Si O O Si O O O O Si O O O O O O Si O O Si O O O O O O Si O Si O Si Si O O O Si Si O O O O O O O Hf O O Hf O Hf O Hf Hf O Hf O Hf Hf O O Hf O O O Hf O O O O O O Hf O O Hf O O Hf O O Hf O Hf O Hf O Hf Hf Hf O Hf O Hf O O O Hf O O O O O O O O O Hf O O Hf O O Be La La Be O O O", "tags": "111000111001100110111010000111100000001000100111101011110011111010111000221111211121221112211211222122211221112111112111122122111212121122111112111111111", "positions_angstrom": [[5.939, 8.793, 10.308], [9.685, 0.88, 10.594], [1.174, 6.017, 11.418], [5.177, 0.056, 7.02], [10.236, 8.836, 7.406], [8.065, 0.122, 8.719], [0.22, 4.237, 14.347], [2.254, 9.446, 9.906], [6.599, 0.409, 12.863], [1.141, 4.42, 7.799], [4.697, 5.555, 5.839], [1.054, 3.734, 13.02], [0.395, 8.962, 11.647], [2.021, 5.082, 5.434], [1.091, 3.98, 6.233], [2.256, 7.216, 11.501], [4.242, 8.774, 13.146], [6.965, 6.523, 6.982], [9.133, 10.085, 9.813], [4.796, 4.582, 9.621], [1.021, 5.954, 9.778], [5.476, 10.496, 8.583], [7.928, 7.029, 9.301], [4.266, 1.364, 6.621], [8.49, 2.088, 6.99], [3.159, 6.142, 5.965], [2.283, 10.496, 5.649], [5.537, 10.39, 10.168], [1.985, 4.775, 12.173], [1.732, 1.508, 10.691], [5.171, 5.937, 10.445], [9.384, 10.019, 6.61], [2.674, 8.983, 6.163], [4.204, 9.258, 6.74], [2.622, 1.268, 6.633], [8.585, 3.684, 6.646], [8.774, 4.814, 7.827], [2.877, 6.382, 7.552], [2.579, 0.527, 9.718], [6.706, 0.15, 6.413], [2.934, 7.616, 5.281], [1.292, 8.655, 6.994], [9.901, 1.712, 15.206], [8.154, 0.487, 7.141], [1.854, 2.555, 6.054], [8.419, 9.079, 10.884], [3.19, 4.609, 9.389], [5.46, 9.765, 12.975], [5.144, 3.296, 10.463], [9.471, 7.399, 7.213], [5.196, 7.507, 15.369], [7.084, 4.106, 6.055], [7.108, 6.948, 11.804], [0.322, 1.596, 11.493], [6.479, 0.723, 11.22], [4.641, 7.335, 12.59], [10.009, 3.853, 5.8], [5.543, 4.683, 8.203], [2.938, 9.447, 12.475], [-0.156, 6.125, 12.326], [7.317, 7.914, 10.516], [5.576, 4.944, 12.898], [1.949, 8.775, 11.358], [2.164, 1.002, 8.193], [5.632, 6.238, 11.958], [2.068, 5.464, 8.615], [0.03, 3.135, 11.879], [4.058, 0.592, 10.449], [6.04, 1.634, 13.731], [8.352, 6.4, 7.845], [6.032, 5.204, 6.729], [10.206, 9.215, 8.986], [9.031, 3.16, 20.894], [1.525, 10.02, 20.275], [7.127, 2.977, 16.317], [3.45, 0.947, 15.466], [0.858, 9.676, 14.567], [6.604, 8.168, 14.957], [2.968, 8.421, 20.723], [9.597, 3.417, 16.948], [7.297, 4.466, 18.813], [9.848, 9.611, 13.157], [9.61, 8.504, 22.538], [5.545, 3.575, 19.43], [1.556, 1.425, 22.2], [2.737, 1.384, 20.537], [5.231, 2.173, 15.978], [4.727, 5.568, 19.587], [8.456, 1.581, 16.595], [3.785, 3.202, 20.69], [8.342, 1.241, 20.689], [0.164, -0.079, 18.649], [1.784, 7.612, 16.522], [6.466, 4.576, 21.434], [5.545, -0.136, 19.705], [5.013, 5.964, 15.379], [9.422, 6.854, 20.652], [6.868, 7.567, 22.465], [5.593, 6.44, 21.513], [4.08, 0.526, 18.568], [9.536, 9.995, 20.398], [1.161, 3.376, 20.4], [1.637, 8.472, 22.354], [5.069, 8.042, 16.939], [9.067, 1.278, 18.632], [0.282, 6.747, 22.113], [1.379, 6.636, 20.415], [1.38, 2.794, 16.36], [7.216, 9.045, 16.638], [2.134, 4.916, 18.546], [1.548, 4.851, 22.423], [1.48, 1.181, 14.977], [4.583, 3.513, 14.742], [8.056, 10.449, 13.314], [9.576, 5.996, 14.297], [10.067, 6.336, 16.308], [8.376, 5.064, 20.654], [9.468, 8.022, 14.382], [0.804, 3.443, 18.242], [7.384, 6.902, 17.373], [1.105, 6.725, 18.252], [2.679, 4.997, 20.714], [0.168, 3.209, 22.094], [8.038, 5.218, 15.07], [8.038, 8.363, 21.06], [9.552, 1.244, 22.382], [5.771, 7.068, 18.59], [9.948, 5.152, 18.709], [6.451, 1.784, 19.926], [7.035, 10.157, 21.058], [8.373, 5.105, 17.098], [9.572, 5.034, 22.435], [6.552, 0.436, 16.458], [5.052, 8.212, 20.276], [7.112, 6.771, 20.086], [2.783, 7.94, 18.835], [3.598, 6.587, 21.775], [3.964, -0.156, 20.961], [9.0, 9.882, 16.604], [-0.057, 8.406, 18.263], [0.095, 8.547, 16.077], [4.833, 3.07, 17.725], [6.728, 9.073, 18.628], [0.344, 10.094, 21.988], [1.065, -0.105, 16.856], [2.084, 2.61, 13.555], [-0.012, 3.168, 15.636], [3.254, 9.58, 16.933], [4.372, 2.725, 12.47], [5.202, 4.846, 14.409], [1.407, 1.557, 18.904], [0.405, 0.837, 12.906], [3.987, 8.449, 14.727]]}, "run_times": ["melt and quench of 2 cells with the learned potential PET-MAD, 64 runs (153 atoms): 1,815 to 4,744 s each on 4 vCPUs (AMD EPYC, Intel Xeon).", "r²SCAN relaxation, 127 runs (153 atoms): 96 to 649 s each on 16 vCPUs (AMD EPYC, Intel Xeon).", "HSE06 single point, 4 runs (153 atoms): 370 to 755 s each on 16 vCPUs (AMD EPYC, Intel Xeon)."]}